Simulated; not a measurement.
{"film": "TaN", "face": "ε-TaN(10-11)", "precursor": "TaI5", "co_reactants": ["(CH3)2NNH2"], "about": "A calculated cycle of thermal atomic layer deposition (ALD), in growth on one face of the film itself, so it says nothing of nucleation on another material. Its values are calculated, and use a measurement only where they say so. The precursor and the process may never have been tried, and volatility wasn't calculated. * marks an adsorbed species, (g) a gas and (s) a solid. Formulas show which atoms are joined, and no multiple bonds.", "caveat": "In rev-vdW-DF2's tests of this slab with Cl, CO and an adatom, a finer k-mesh than the energies' moved an energy of adsorption by up to 0.02 eV (0.7%), a wider cell (where the site was the same) by 0.006 eV (0.3%), and more held layers by 0.03 eV (1.1%), where the percentages are of those energies' mean size. Vibrations are taken on a rigid slab, so by the reduced mass the stretch of a bond to one of its N, other than H's, can be a quarter or more too low. The film is taken to be this form of the crystal, though it may grow in another, or be amorphous.", "series": ["Thermal ALD on ε-TaN(10-11) with (CH3)2NNH2, in which the metal's precursor changes", "Thermal ALD on ε-TaN(10-11) from TaI5, in which the co-reactant changes", "Thermal ALD from TaI5 and (CH3)2NNH2, in which the film or its face changes"], "conditions": "TaI5 at 10 Pa for 2 s, then (CH3)2NNH2 at 100 Pa for 10 s, each followed by 5 s in vacuum.", "method": {"slab": "The slab was cut from the crystal at rev-vdW-DF2's lattice (a = 5.210, c = 2.913 Å), and is 9.2 Å thick, with its lowest 58% of atoms held and N outermost. In rev-vdW-DF2 it had the lowest surface energy of 12 endings with the film's own formula, of 4 low-index faces that aren't polar, each in its smallest cell.", "dft": "Plane-wave PAW DFT in our DFT code. Each adsorbed fragment and each step was calculated alone on a slab about 11 to 14 Å wide. Learned potentials proposed poses and paths, and rev-vdW-DF2 gave the structures and the adsorbates' harmonic vibrations. r²SCAN+rVV10, optB88-vdW and RPBE are single points on those. optB88-vdW is close kin to rev-vdW-DF2, so their agreement shows little. RPBE has no dispersion, and can leave a molecule unbound on those structures, which acts as a false barrier to its landing, so its kinetics means little for bulky precursors.", "network": "The steps were listed by rule: the loss of each ligand, the scissions of small fragments, chosen transfers of H and of ligands, and the ways to volatile products. A step outside that list may be faster. A metal complex or silane that any of our cycles doses is taken only in the pose in which it lands, even where a step makes it on the face. Some have a form that is lower by 0.2 to about 2 eV, so such a step can be far too slow. A larger ligand breaks down only by the one or two routes that a rough search with the learned potential PET-MAD found easiest, and takes H in one order. That choice matters: for one Ru precursor, adding other cycles' carbon fragments cut the growth 7 to 600 times, and the precursor's own deposition thousands of times. On a nitride the metal can also take one NH3, or a fragment of it, which may have fewer H as ligands leave. It keeps that while its other ligands leave in one assumed order. The metal and its N then join a nitride as at a kink, bare or with one adsorbed O, or in the further run with one halogen, and nitrides can grow in every run. No N bridges two adsorbed metal atoms, and the slab's own N can be bonded to, but leaves only by way of the solid. An amine or a hydrazine gives the metal N only by breaking on the face. For crowding, species with only N, H and the metal count as a co-reactant's, whichever reactant brought their N.", "rates": "Harmonic transition-state theory, on the adsorbates' own modes less a saddle's lowest, with those under 50 cm⁻¹ raised to that, and ideal gases with their full entropy. There's no tunnelling, and equivalent paths count once. Diffusion and a molecule's landing in its adsorbed state are assumed to have no barrier. An atom joins or leaves a solid, with no barrier, as a bare adatom. On a flat face a lone one usually lies well above the solid, so the last ligand may leave more easily at a real step or island. A metal atom can also do so with one of the face's O, as at a kink, and in a further run with one halogen. Either can give etching, which may or may not be real. Where DFT's layers of a compound film's own elements, or of Al or Zn, gather into islands, atoms also pass straight between those and the solids, which can speed etching as well as growth, though a step's values are a lone adatom's. Other atoms first have to leave theirs.", "simulation": "Our own mean-field rate equations, with 15 sites a nm² and nothing fitted to measurements, ran from the clean face for up to 100 cycles. Residues can go on building up for thousands, so even a growth that isn't marked as still changing may later fall, or stop. By-products never return, one with a metal, Si or B but no C or H leaves no faster than its vapour pressure in that functional allows (where it isn't also a reactant, and the calculated solids and 100 Pa of O2 can make it up; RPBE's is often many powers of ten above the others', and can give false etching), and the face keeps its structure. In a cycle, residues stay on top and block the face, and a solid that their chemical potentials favour is only noted. The precursor was also run by itself, on the steps that all its cycles on this face share, and once more with its metal's carbides, nitrides, oxides and phosphides free to grow and one atomic layer of the film within reach. Any carbon of its own can also become graphite, with no barrier, in a third such run, and in no other. In those three its own O, and its N except on a nitride, are crowded as its other fragments are. No other solid has a surface of its own, so the model can miss the growth of an oxide that ends a real window. The cycles ended sooner only where they repeated exactly, or were very slow to integrate. Any others are marked as still changing if their deposit varied by over 5% plus 0.005 atoms a nm² in the last 30, unless they swing. A swing's mean can depend on the time steps. The metal and each calculated compound of the film's two elements can grow, with no barrier to nucleation or to mixing, though a bare metal atom reaches a compound only through its pure solid, and one atomic layer of the earlier film can react in each cycle, or in the whole of a reactant's run by itself. Many windows rest on that depth. Bare foreign adatoms that are under 1e-20 a site name no solid, unless the face also holds islands of them, or bare carbon chains.", "crowding": "A fragment's binding weakens as in DFT's layers of it, or of one with the same two or more atoms other than H, and steeply beyond the densest, which a small cell can make too sharp for a large ligand. Any other, and NH3, is raised by the layer's spreading pressure times its van der Waals footprint, and if it's volatile by at most its binding. Any attraction in DFT's layers is left out, unless single atoms gather into islands. A gas with a calculated vapour pressure counts as volatile above 1e-4 Pa, a sharp switch that can itself start or stop the growth. Only this cycle's own layers lend their curves, so another cycle on this face may crowd the same fragment differently. A molecule that may lie on top of the layer takes almost no room, so one that evaporates slowly can pile up past a layer. A metal complex's saddle is raised as its reactants are, and any other by the mean of its two sides. There are no hydrogen bonds between unlike species, so NH3 and H2O are hindered too much. In 5678 of our rev-vdW-DF2 calculations of a fragment or a saddle in a layer of another, made after this rule was chosen, the mean rise was 0.52 eV, and 0.80 eV by this rule, whose mean error was 0.50 eV (77% of the rises' mean size). 40% of those layers were of O, CO, Cl or F, and 75% on pure metals. A full layer can jam, since a step's products need their whole size in it, which can give a false lack of growth. Growth can be very sensitive to those sizes: making one residue 7% smaller cut one cycle's a hundredfold, and giving fragments that differ only in H their own sizes, in place of one, moved some onsets by over 200 K, in several functionals alike. The model also assumes that H crowds only H, that bare metal atoms crowd only each other, that a co-reactant's own O, N, halogen, Si, B, Al or Zn species crowd only each other (but for O beside a halide or oxide precursor), and that all the rest crowd each other. In DFT's layers those groups do crowd each other. The assumption stands in for a real layer's defects and for reactions on top of it, so the groups' amounts can add up to more than a real face holds. One further run has a single group. Where a layer was calculated in two cells, and its lone fragment binds more strongly in the wider one than in the narrower, that gain is left out, as is any smaller repulsion."}, "checks_against_measurements": ["This model missed our pass mark against published processes (70% of each outcome right, and temperatures within 50 K, better than guessing their median and 75% in order). So did an earlier version, whose cases guided its changes. It ran at its own doses, on flat faces, and is fitted to no case, but wasn't built blind to any. Growth counted, self-limited or not, at any temperature that the paper tried, unless one foreign solid stayed favoured. The figures are rev-vdW-DF2's. Its new cases are too few for a pass. Of 6 processes that grew the metal, it grew it in 3, but all of those are just old cases with one more dose. In 6 that grew an oxide or a nitride, it grew no metal, but nothing else either. For 7 precursors, its temperatures of decomposition were a mean 219 K from the published ones (42% of the absolute temperature; +162 K with its sign), or 120 K (23%; +40 K) if their carbon can become graphite, against 85 K for guessing their median. Many of the published ones are only upper bounds, and one is disputed. On the old cases, which are no test of the changes, it grew the metal in 19 of the 24 that did (RPBE in 4, and rev-vdW-DF2 in 2 if every adsorbate crowds every other), and wrongly in 3 of the 11 that didn't. It was off by 78 K (16%; +58 K) in 18 lowest reported temperatures of growth, against 47 K for guessing, and by 267 K (50%; +255 K) in 8 of decomposition, or 126 K (24%; +37 K) with graphite, against 86 K. Temperatures outside 50 to 650 °C count as those ends, and without graphite 9 of the 15 precursors didn't decompose below 650 °C. Most of the processes that grew the metal burn the ligands of Ru, Rh or Ir, and none confirms the model's growth from a chloride, or of a silicide or an aluminide.", "The model also missed our pass mark on published processes for Co, Cu, Ni, Pt, W and four nitrides, with no silicide or aluminide among them. They were listed beforehand, but the model was then changed after runs on closely related cycles, and a few weren't calculated. In rev-vdW-DF2 it grew the metal in 13 of 15 that did (7 if every adsorbate crowds every other, and 4 in RPBE), though two of those were only a Cu precursor's own decomposition. The count stayed at 13 until more of nitrogen's steps were added, which made it 14, but that came after these results had been seen, so the gain is no test. It grew the metal in just 2 of 12 more that had been set aside as poorer tests. It grew a conducting nitride in 2 of 10 that did, and only from 450 °C. Of 28 that gave an oxide, another nitride or nothing, it wrongly grew the conductor in 11 (4 with that crowding), and nothing in 14. With O₂ or O₃ as the only co-reactant, all 12 processes of Co, Cu, Ni and W really gave oxides, but it gave the metal in 7. It was off by a mean 122 K (23% of the absolute temperature; +89 K with its sign) in 11 lowest reported temperatures of growth, most of all on the nitrides, against 79 K for guessing their median. In 11 temperatures of decomposition, many only bounds and none on Cu or Ni, it was off by 264 K (51%; +264 K), or 135 K (26%; +84 K) with graphite, against 66 K. Those figures count as 650 °C the 2 that didn't grow below that, and the 7 that didn't decompose (1 with graphite).", "Against the tabulated enthalpies of 26 whole reactions of 12 precursors (halides, carbonyls and RuO₄), for each molecule of precursor, the mean absolute error was 1.57 eV (47% of the mean size) in rev-vdW-DF2, 1.59 (47%) in r²SCAN+rVV10, 1.94 (57%) in optB88-vdW and 1.76 (52%) in RPBE. Every one was too far uphill in every method, so the methods' spread doesn't show this error. VASP repeated three of them in all but RPBE, and was a further 0.05 to 0.36 eV uphill (2% to 13% of the error). In rev-vdW-DF2, 93 differences between them of over 0.3 eV (5.1 on average) were 15% off, and 95% had the right sign. So rev-vdW-DF2 missed our pass mark (0.5 eV and 15%). For 3 that burn two precursors' ligands, the mean absolute error was 5.53 eV (8.9% of the mean size) in rev-vdW-DF2, 4.46 (7.1%) in r²SCAN+rVV10, 5.67 (9.1%) in optB88-vdW and 4.88 (7.8%) in RPBE. So rev-vdW-DF2 missed our pass mark (the same).", "Against 15 barriers of small molecules on Ru, Rh, Ir and NiAl, derived from measurements (three are those of functionals that match molecular beams, one of them RPBE), the mean absolute error was 0.41 eV (46% of the mean size) in rev-vdW-DF2, 0.50 (55%) in r²SCAN+rVV10, 0.35 (39%) in optB88-vdW and 0.16 (18%) in RPBE. On average rev-vdW-DF2 put the 7 from the gas 0.56 eV (77%) too low, the 5 splittings on the surface 0.29 eV (31%) too low and the 3 recombinations 0.28 eV (22%) too high. In rev-vdW-DF2, 29 differences between them of over 0.2 eV (0.87 on average) were 58% off, and 86% had the right sign. So rev-vdW-DF2 missed our pass mark (0.2 eV and 25%, with differences under 50% off and 85% right in sign). RPBE met it. Trends between faces are barely tested. No measured case had a halogen, a precursor or a large ligand, or was on Mo or a silicide.", "Against 9 binding energies of H, O and small molecules on Ru, Rh and Ir, derived from measurements, the mean absolute error was 0.33 eV (29% of the mean size) in rev-vdW-DF2, 0.49 (43%) in r²SCAN+rVV10, 0.33 (29%) in optB88-vdW and 0.29 (25%) in RPBE. In rev-vdW-DF2, all of them were too strong. RPBE's error is mostly that of NH₃ and two alkanes, which it binds too weakly or not at all. In rev-vdW-DF2, 7 differences between them of over 0.2 eV (0.61 on average) were 25% off, and 100% had the right sign. So rev-vdW-DF2 missed our pass mark (0.2 eV and 25%, with differences under 50% off and 85% right in sign). Trends between faces are barely tested. No measured case had a halogen, a precursor or a large ligand, or was on Mo or a compound."], "this_network": {"fragments": 95, "steps": {"with a saddle": 149, "with no saddle on their lowest proposed path": 10, "with an estimated top": 30, "dropped, since a fragment of theirs falls apart by itself": 5, "left out for want of a value": 4}, "layers": 13, "left_out": ["Ta(NH2)I5* → Ta(HI)(NH)I4*", "Ta(NH2)I5* + H* → Ta(NH2)I4* + HI*", "TaNI4* → TaI4* + N*", "Ta(NH2)I2* → Ta(HI)(NH)I*"]}, "how_steps_are_given": "Each functional's list is the reaction energy and the barrier (electronic, in eV), and log10 of the rate constant per second at 200, 300 and 400 °C. All are for the bare face, and count from reactants that lie apart, so crowding changes them. A rate is the constant times each reactant's coverage, and a landing's is for one site at its dose's pressure. The bonds and the prefactor are rev-vdW-DF2's, and the prefactor goes with the electronic barrier at 300 °C. The lists of fastest steps rank only scissions, chosen transfers and desorption, and not additions or most other reverse steps, which may be faster.", "cycle": {"simulation": "rev-vdW-DF2's at 375 °C", "outcome": "self-limited growth, with solid C favoured; a dose converts or removes nearly all of the main solid within reach, so the amounts may depend on that assumed depth", "its last cycle's balance for each Ta atom, to two figures, without traces but with side reactions, which an endless supply of gas can make huge": "4.8 TaI5(g) + 5.2 (CH3)2NNH2(g) → 0.013 Ta4N5(s) + 0.16 Ta5N6(s) + 0.15 TaN(s) + 3.8 TaI4(g) + 2.5 C2H2(g) + 5.2 HCN(g) + 15 H2(g) + 4.4 I2(g) + 2 N2(g) + 0.046 CH4(g)", "doubt": "For its gases to leave at 375 °C, the model's crowding has to weaken their binding: I2's by at least 3.2 eV, TaI4's by at least 2.9 eV and C2H2's by at least 1.3 eV. On a real face they may stay, or react in another way.", "route": "One closed route along that cycle's net flows, for one unit of Ta5N6. Others run beside it, so its net reaction needn't be the balance.", "net": {"reaction": "5 TaI5(g) + 6 (CH3)2NNH2(g) → Ta5N6(s) + 3 C2H2(g) + 6 HCN(g) + 18 H2(g) + 25/2 I2(g)", "electronic energy, and free energy at 200, 300 and 400 °C with each gas at 1 bar, in eV": {"rev-vdW-DF2": [20.5, -1.91, -5.57, -9.26], "r²SCAN+rVV10": [23.59, 1.17, -2.48, -6.17], "optB88-vdW": [19.94, -2.48, -6.13, -9.82], "RPBE": [20.63, -1.79, -5.45, -9.14]}, "agreement": "The functionals agree on the sign at 300 °C, where they differ by up to 3.65 eV, or 74% of its mean size."}, "doses": [{"dose": "TaI5", "sum": "5 TaI5(g) + 5 N* → 5 TaN(s) + 25/2 I2(g)", "steps": [{"step": "TaI5(g) → TaI2* + 3 I*", "times": "5", "note": "No minimum was found for TaI5*, whose pieces stand for it.", "rev-vdW-DF2": [-8.53, 0.0, 3.5, 3.4, 3.4], "r²SCAN+rVV10": [-9.21, 0.0, 3.5, 3.4, 3.4], "optB88-vdW": [-8.49, 0.0, 3.5, 3.4, 3.4], "RPBE": [-6.08, 0.0, 3.5, 3.4, 3.4]}, {"step": "TaI2* + N* → TaNI2*", "times": "5", "rev-vdW-DF2": [-0.96, 0.46, 7.9, 8.7, 9.3], "r²SCAN+rVV10": [-1.15, 0.5, 7.5, 8.5, 9.1], "optB88-vdW": [-1.06, 0.44, 8.1, 8.9, 9.5], "RPBE": [-1.18, 0.5, 7.5, 8.4, 9.1], "bonds_at_the_saddle": "Ta–N 3.39 Å", "log10_prefactor": 12.8}, {"step": "TaNI2* → TaNI* + I*", "times": "5", "rev-vdW-DF2": [-0.14, 0.02, 11.8, 11.8, 11.8], "r²SCAN+rVV10": [-0.11, 0.08, 11.1, 11.3, 11.4], "optB88-vdW": [-0.08, 0.09, 11.1, 11.2, 11.4], "RPBE": [-0.15, 0.19, 10.0, 10.4, 10.6], "bonds_at_the_saddle": "Ta–I 3.95 Å", "log10_prefactor": 12.0}, {"step": "TaNI* → TaN* + I*", "times": "5", "rev-vdW-DF2": [-0.08, 0.24, 9.9, 10.3, 10.6], "r²SCAN+rVV10": [-0.05, 0.25, 9.8, 10.2, 10.6], "optB88-vdW": [-0.14, 0.15, 10.8, 11.1, 11.3], "RPBE": [0.12, 0.37, 8.5, 9.2, 9.7], "bonds_at_the_saddle": "Ta–I 3.04 Å", "log10_prefactor": 12.5}, {"step": "TaN* → TaN(s), as at a kink, with no saddle by assumption", "times": "5", "reaction_energy_eV": {"rev-vdW-DF2": -1.39, "r²SCAN+rVV10": -1.53, "optB88-vdW": -1.29, "RPBE": -1.14}}, {"step": "2 I* → I2(g)", "times": "25/2", "note": "No minimum was found for I2*, whose pieces stand for it.", "rev-vdW-DF2": [5.37, 5.37, -40.9, -31.1, -24.2], "r²SCAN+rVV10": [5.88, 5.88, -46.3, -35.6, -28.0], "optB88-vdW": [5.44, 5.44, -41.7, -31.7, -24.7], "RPBE": [4.41, 4.41, -30.7, -22.6, -17.0], "log10_prefactor": 16.1}]}, {"dose": "(CH3)2NNH2", "sum": "5 TaN(s) + 6 (CH3)2NNH2(g) → Ta5N6(s) + 3 C2H2(g) + 6 HCN(g) + 18 H2(g) + 5 N*", "steps": [{"step": "(CH3)2NNH2(g) → (CH3)2NNH2*", "times": "6", "rev-vdW-DF2": [-2.06, 0.0, 5.0, 5.0, 4.9], "r²SCAN+rVV10": [-2.3, 0.0, 5.0, 5.0, 4.9], "optB88-vdW": [-2.14, 0.0, 5.0, 5.0, 4.9], "RPBE": [-0.9, 0.0, 5.0, 5.0, 4.9]}, {"step": "(CH3)2NNH2* → CH3N(CH3)NH* + H*", "times": "6", "rev-vdW-DF2": [-1.43, 0.42, 9.9, 10.5, 10.8], "r²SCAN+rVV10": [-1.53, 0.43, 9.8, 10.4, 10.7], "optB88-vdW": [-1.44, 0.44, 9.7, 10.2, 10.6], "RPBE": [-1.14, 0.44, 9.7, 10.2, 10.6], "bonds_at_the_saddle": "N–H 1.35 Å", "log10_prefactor": 14.1}, {"step": "CH3N(CH3)NH* → N(CH3)2* + NH*", "times": "6", "rev-vdW-DF2": [-2.44, 0.27, 11.3, 11.8, 12.1], "r²SCAN+rVV10": [-2.53, 0.37, 10.2, 10.9, 11.3], "optB88-vdW": [-2.56, 0.23, 11.8, 12.1, 12.4], "RPBE": [-2.76, 0.04, 13.0, 13.1, 13.1], "bonds_at_the_saddle": "N–N 1.75 Å", "log10_prefactor": 14.1}, {"step": "N(CH3)2* → CH3NCH2* + H*", "times": "6", "rev-vdW-DF2": [-1.17, 0.94, 3.9, 5.5, 6.5], "r²SCAN+rVV10": [-1.27, 1.02, 3.2, 4.8, 6.0], "optB88-vdW": [-1.09, 1.0, 3.4, 5.0, 6.1], "RPBE": [-0.79, 1.09, 2.4, 4.2, 5.4], "bonds_at_the_saddle": "C–H 1.78 Å", "log10_prefactor": 13.7}, {"step": "CH3NCH2* → CH3NCH* + H*", "times": "6", "rev-vdW-DF2": [-0.72, 0.47, 8.9, 9.6, 10.1], "r²SCAN+rVV10": [-0.78, 0.53, 8.3, 9.1, 9.7], "optB88-vdW": [-0.72, 0.47, 8.9, 9.6, 10.1], "RPBE": [-0.63, 0.62, 7.4, 8.3, 9.0], "bonds_at_the_saddle": "C–H 1.70 Å", "log10_prefactor": 13.7}, {"step": "CH3NCH* → CH2NCH* + H*", "times": "6", "rev-vdW-DF2": [-0.49, 1.21, 0.9, 2.9, 4.3], "r²SCAN+rVV10": [-0.57, 1.21, 0.9, 2.9, 4.4], "optB88-vdW": [-0.49, 1.29, 0.0, 2.2, 3.7], "RPBE": [-0.3, 1.37, -0.8, 1.5, 3.1], "bonds_at_the_saddle": "C–H 1.44 Å", "log10_prefactor": 13.6}, {"step": "CH2NCH* → CH2NC* + H*", "times": "6", "rev-vdW-DF2": [0.2, 1.22, 1.4, 3.5, 5.0], "r²SCAN+rVV10": [0.31, 1.34, 0.2, 2.5, 4.1], "optB88-vdW": [0.18, 1.21, 1.6, 3.6, 5.1], "RPBE": [0.16, 1.15, 2.3, 4.2, 5.6], "bonds_at_the_saddle": "C–H 1.75 Å", "log10_prefactor": 14.3}, {"step": "CH2NC* → CN* + CH2*", "times": "6", "rev-vdW-DF2": [-0.87, 0.96, 3.8, 5.5, 6.7], "r²SCAN+rVV10": [-0.98, 0.91, 4.3, 5.9, 7.0], "optB88-vdW": [-0.86, 0.91, 4.3, 5.9, 7.1], "RPBE": [-0.82, 1.01, 3.3, 5.1, 6.3], "bonds_at_the_saddle": "N–C 2.11 Å", "log10_prefactor": 13.9}, {"step": "CH2* → CH* + H*", "times": "3", "rev-vdW-DF2": [-0.75, 0.37, 9.6, 10.2, 10.6], "r²SCAN+rVV10": [-0.84, 0.37, 9.6, 10.2, 10.6], "optB88-vdW": [-0.77, 0.36, 9.7, 10.3, 10.7], "RPBE": [-0.71, 0.38, 9.5, 10.1, 10.6], "bonds_at_the_saddle": "C–H 1.66 Å", "log10_prefactor": 13.5}, {"step": "CH2* + CH* → CH2CH*", "times": "3", "rev-vdW-DF2": [0.55, 1.72, -5.7, -2.4, -0.1], "r²SCAN+rVV10": [0.57, 1.85, -7.1, -3.6, -1.1], "optB88-vdW": [0.64, 1.67, -5.2, -2.0, 0.2], "RPBE": [0.74, 1.65, -4.9, -1.8, 0.4], "bonds_at_the_saddle": "C–C 2.55 Å", "log10_prefactor": 12.7}, {"step": "CH2CH* → C2H2* + H*", "times": "3", "rev-vdW-DF2": [-0.9, 0.38, 9.9, 10.6, 11.0], "r²SCAN+rVV10": [-0.91, 0.44, 9.3, 10.0, 10.6], "optB88-vdW": [-0.94, 0.33, 10.5, 11.0, 11.4], "RPBE": [-0.94, 0.32, 10.6, 11.1, 11.5], "bonds_at_the_saddle": "C–H 1.74 Å", "log10_prefactor": 13.9}, {"step": "C2H2* → C2H2(g)", "times": "3", "rev-vdW-DF2": [3.64, 3.64, -21.1, -14.5, -9.8], "r²SCAN+rVV10": [3.97, 3.97, -24.6, -17.4, -12.3], "optB88-vdW": [3.6, 3.6, -20.7, -14.1, -9.5], "RPBE": [2.92, 2.92, -13.5, -8.1, -4.4], "log10_prefactor": 17.5}, {"step": "NH* → H* + N*", "times": "6", "rev-vdW-DF2": [-0.04, 1.58, -2.6, 0.1, 2.0], "r²SCAN+rVV10": [-0.03, 1.64, -3.1, -0.3, 1.6], "optB88-vdW": [-0.07, 1.62, -3.0, -0.2, 1.8], "RPBE": [-0.02, 1.62, -2.9, -0.2, 1.8], "bonds_at_the_saddle": "N–H 1.46 Å", "log10_prefactor": 14.1}, {"step": "CN* + H* → HCN*", "times": "6", "rev-vdW-DF2": [0.04, 1.09, 2.1, 4.1, 5.4], "r²SCAN+rVV10": [-0.03, 1.1, 1.9, 3.9, 5.3], "optB88-vdW": [0.06, 1.09, 2.1, 4.0, 5.4], "RPBE": [0.06, 1.11, 1.9, 3.9, 5.3], "bonds_at_the_saddle": "C–H 1.75 Å", "log10_prefactor": 13.6}, {"step": "HCN* → HCN(g)", "times": "6", "rev-vdW-DF2": [3.3, 3.3, -17.3, -11.3, -7.1], "r²SCAN+rVV10": [3.65, 3.65, -21.1, -14.4, -9.7], "optB88-vdW": [3.25, 3.25, -16.8, -10.9, -6.7], "RPBE": [2.44, 2.44, -8.3, -3.8, -0.7], "log10_prefactor": 17.7}, {"step": "5 TaN(s) + N* → Ta5N6(s)", "reaction_energy_eV": {"rev-vdW-DF2": 0.7, "r²SCAN+rVV10": 0.81, "optB88-vdW": 0.7, "RPBE": 0.83}}, {"step": "2 H* → H2(g)", "times": "18", "note": "No minimum was found for H2*, whose pieces stand for it.", "rev-vdW-DF2": [1.92, 1.92, -4.5, -1.0, 1.4], "r²SCAN+rVV10": [2.09, 2.09, -6.3, -2.5, 0.2], "optB88-vdW": [1.9, 1.9, -4.3, -0.9, 1.6], "RPBE": [1.61, 1.61, -1.2, 1.7, 3.8], "log10_prefactor": 15.9}]}]}, "competing_reactions": {"fastest_steps_of_each_reactant_and_ligand": {"(CH3)2NNH2*": [{"step": "(CH3)2NNH2* → N(CH3)2* + NH2*", "rev-vdW-DF2": [-3.23, 0.32, 10.6, 11.2, 11.5], "r²SCAN+rVV10": [-3.41, 0.39, 9.9, 10.5, 11.0], "optB88-vdW": [-3.35, 0.28, 11.1, 11.5, 11.8], "RPBE": [-3.34, 0.32, 10.6, 11.1, 11.5], "bonds_at_the_saddle": "N–N 1.76 Å", "log10_prefactor": 14.0}, {"step": "(CH3)2NNH2* → CH3N(CH3)NH* + H*", "values": "as above"}, {"step": "(CH3)2NNH2* → (CH3)2NNH2(g)", "rev-vdW-DF2": [2.06, 2.06, -3.0, 0.6, 3.1], "r²SCAN+rVV10": [2.3, 2.3, -5.5, -1.5, 1.3], "optB88-vdW": [2.14, 2.14, -3.9, -0.1, 2.5], "RPBE": [0.9, 0.9, 9.3, 10.8, 11.8], "log10_prefactor": 18.7}]}, "the_precursor_alone": {"about": "One dose and purge of the precursor on the clean face at 400 °C, in rev-vdW-DF2's simulation.", "gases_given_off_less_taken_up_per_nm2": {"TaI5(g)": -550, "TaI4(g)": 550, "I2(g)": 280, "I(g)": 0.8}, "left_on_each_nm2": {"I*": 3.5, "TaNI3*": 0.58}, "doubt": "For its gases to leave at 400 °C, the model's crowding has to weaken their binding: TaI4's by at least 2.8 eV, I2's by at least 3.1 eV and I's by at least 1.8 eV. On a real face they may stay, or react in another way.", "one_of_its_routes": "TaI5(g) → TaI4(g) + 1/2 I2(g)", "steps": [{"step": "TaI5(g) → TaI2* + 3 I*", "values": "as above"}, {"step": "TaI2* + I* → TaI3*", "rev-vdW-DF2": [0.19, 0.22, 10.0, 10.4, 10.7], "r²SCAN+rVV10": [0.17, 0.2, 10.1, 10.5, 10.8], "optB88-vdW": [0.18, 0.2, 10.2, 10.6, 10.8], "RPBE": [0.24, 0.28, 9.4, 9.9, 10.2], "bonds_at_the_saddle": "Ta–I 3.30 Å", "log10_prefactor": 12.3}, {"step": "TaI3* + I* → TaI4*", "note": "Its lowest proposed path had no saddle. Any further barrier is the height of a pose on that path over the lowest one. In DFT further bonds parted beyond its top.", "rev-vdW-DF2": [1.52, 1.52, -3.2, -0.3, 1.8], "r²SCAN+rVV10": [1.59, 1.59, -3.9, -0.9, 1.2], "optB88-vdW": [1.43, 1.43, -2.3, 0.5, 2.4], "RPBE": [1.29, 1.29, -0.7, 1.8, 3.5], "log10_prefactor": 13.1}, {"step": "TaI4* → TaI4(g)", "rev-vdW-DF2": [5.47, 5.47, -39.1, -29.1, -22.2], "r²SCAN+rVV10": [5.76, 5.76, -42.2, -31.7, -24.4], "optB88-vdW": [5.49, 5.49, -39.4, -29.4, -22.4], "RPBE": [3.37, 3.37, -16.8, -10.7, -6.5], "log10_prefactor": 19.0}, {"step": "2 I* → I2(g)", "times": "1/2", "values": "as above"}]}, "by_thermodynamics": {"about": "Each reactant's most favourable overall reaction by itself or with the film, whatever its rate, among the calculated solids and this network's gases, by rev-vdW-DF2's free energy at 300 °C.", "TaI5": {"reaction": "TaI5(g) → TaI5(s)", "electronic energy, and free energy at 200, 300 and 400 °C with each gas at 1 bar, in eV": {"rev-vdW-DF2": [-1.25, -0.3, -0.11, 0.06], "r²SCAN+rVV10": [-1.37, -0.42, -0.23, -0.05], "optB88-vdW": [-1.54, -0.59, -0.4, -0.22], "RPBE": [0.67, 1.62, 1.8, 1.98]}, "agreement": "The functionals disagree on the sign at 300 °C, where they differ by up to 2.20 eV, or 346% of its mean size."}, "(CH3)2NNH2": {"reaction": "10 TaN(s) + (CH3)2NNH2(g) → 2 Ta5N6(s) + 2 CH4(g)", "electronic energy, and free energy at 200, 300 and 400 °C with each gas at 1 bar, in eV": {"rev-vdW-DF2": [-3.41, -4.39, -4.54, -4.68], "r²SCAN+rVV10": [-3.51, -4.49, -4.64, -4.78], "optB88-vdW": [-3.68, -4.66, -4.81, -4.95], "RPBE": [-3.08, -4.06, -4.2, -4.35]}, "agreement": "The functionals agree on the sign at 300 °C, where they differ by up to 0.61 eV, or 13% of its mean size."}}, "decomposition_in_the_gas": {"method": "Single points in Gaussian bases in our DFT code, on PBE0-D3(BJ) structures, for the single steps that a search with the learned potential OrbMol-v2 found likeliest. Saddles have transition-state theory's rates, and bonds that break without one a ceiling, from rejoining at every collision. The rates are for 10 Pa of the vapour in 100 Pa of N2, and are forward ones alone, so less is lost where the products rejoin. Surfaces, chains and routes of several steps aren't counted, and can be far faster. Against 5 measured rates of silanes' and aluminium alkyls' eliminations at high pressure, the rates were off by a mean factor of 18.1 in ωB97M-V, 19.8 in PBE0-D3(BJ) and 86.0 in r²SCAN-D4. As free-energy barriers, in ωB97M-V, 8 differences between them of over 0.2 eV (0.68 on average) were 29% off, and 100% had the right sign. So ωB97M-V missed our pass mark (tenfold, with differences under 50% off and 85% right in sign). No transition metal's rate was checked, nor the slowing at low pressure. These rates aren't in the simulation.", "TaI5": {"fastest_at_400_°C": "TaI5 → TaI4 + I", "doubts": ["Some of these results are doubtful; see the notes after them."], "log10 of a ceiling on the calculated channels' forward rate per second at 200, 300 and 400 °C": {"ωB97M-V": [-0.5, 1.7, 3.1], "PBE0-D3(BJ)": [-3.6, -0.6, 1.3], "r²SCAN-D4": [-3.6, -0.6, 1.3], "ωB97M(2)": [-3.8, -0.8, 1.2], "CCSD(T)": [-3.2, -0.3, 1.5]}, "notes_on_the_results": {"doubts": ["ωB97M-V's energy of TaI5 → TaI4 + I is 31 kJ/mol below CCSD(T)'s 212 (both electronic), so the main value is unsure."]}}, "(CH3)2NNH2": {"fastest_at_400_°C": "(CH3)2NNH2 → N(CH3)2 + NH2", "log10 of a ceiling on the calculated channels' forward rate per second at 200, 300 and 400 °C": {"ωB97M-V": [-9.6, -4.9, -1.7], "PBE0-D3(BJ)": [-8.5, -4.0, -1.1], "r²SCAN-D4": [-6.3, -2.5, 0.1], "ωB97M(2)": [-10.2, -5.3, -2.0], "CCSD(T)": [-9.4, -4.7, -1.6]}}}}, "simulated_growth": {"about": "Simulated every 25 °C. Growth is the metal's atoms a nm² in the last cycle, and counts from 0.15. It's unlimited, as in chemical vapour deposition, if it's over 30 or if a dose of the precursor by itself still deposits over a quarter as much after 200 to 1,900 s of it, on the shared steps, which lack any traps or routes that this cycle's add. That deposit may then still be changing, by tenfold or more. What one reactant deposits otherwise is named at about that share, and etching is a net loss of the metal. Such rates assume an endless supply of gas. Self-limited growth needn't be saturated, since the cycle may clear the residues that stop a reactant by itself. A window is where growth is self-limited, the metal's share of the deposit is within 9 at.% of the film's, the precursor doesn't go on depositing with its residues, and no foreign solid is named. One is named only if it's favoured at the end of every dose (in unlimited growth, of the precursor's), among the elements and the incomplete set of compounds, nearly all binary, that were calculated. The face also has to hold over one atom a nm² of each of its foreign elements, even if only in whole ligands, so a solid may be favoured within a window too. Of several, the one that gains most for each of its atoms is named, though another may be more stable. Wherever growth passed those tests as self-limited, up to five cycles were also run with the precursor's dose 100 times as long, and likewise with that of any co-reactant with Al or Zn. The precursor's part of a deposit is its metal, and that co-reactant's is all the rest. Unless that part was then under 4.5 atoms a nm², or under 7.5 times the usual growth, whole runs followed with the dose 10 and 100 times as long, and one that swings gives its mean. A rise from one length to the next is steep if each usual dose's length adds over 0.15 atoms a nm², and over a quarter of the usual growth. Growth doesn't count as self-limited where that part passes 45 atoms a nm² (80 for the precursor on a metal, with a co-reactant of Si or B, or with one of Al or Zn where the precursor alone deposits under 0.15) with or after a steep rise, even if it then levels off. Where the hundredfold dose gave under 45, but over 13.5 and over 22.5 times the usual growth, a dose 1,000 times as long was run too, which counts only if its own rise is steep. All those runs start from the clean face, which a longer dose can poison sooner, so a rise can be missed. The amounts are given up to 400 °C, and not for the further runs. All four functionals put every checked deposition from a halide, a carbonyl or RuO4 too far uphill, by about half of its enthalpy's mean size, so a lack of growth, or etching, may be false even where they agree.", "doubt": "On a nitride the model has only some of the states through which a real cycle may run, and the metal has to lose its halogens and organic ligands before it joins the film. That can decide the outcome, so a lack of growth may be false. TaI4 leaves as fast as its vapour pressure in the model allows at 150 °C in rev-vdW-DF2; 200 to 225 °C in optB88-vdW. That rate is an upper bound, and the pressure can be several powers of ten off, so any etching, onset or end of growth there is unsure. In rev-vdW-DF2 TaI5's dose is over 10,000 times its vapour pressure at 50 °C, so it would probably just condense there. The model doesn't let it, so any growth there may be false. In rev-vdW-DF2 at 375 to 400 °C a dose converts or removes nearly all of the main solid in the one layer within reach, so with a deeper reach it might go on.", "rev-vdW-DF2": {"outcomes": {"50 to 75 °C": "no growth of TaN, with solid TaI5 favoured", "100 to 125 °C": "no growth of TaN", "150 to 300 °C": "no growth of TaN, with solid C favoured", "325 to 350 °C": "self-limited growth, with solid C favoured", "375 to 450 °C": "self-limited growth, with solid C favoured; a dose converts or removes nearly all of the main solid within reach, so the amounts may depend on that assumed depth", "475 °C": "self-limited growth, with solid C favoured", "500 to 650 °C": "no growth of TaN, with solid C favoured"}, "°C": [100, 150, 200, 250, 300, 350, 400], "Ta in a cycle": [0, 0, 0, 0, 0.043, 0.86, 2.5], "N in a cycle": [0, 0, 0, 0, 0.053, 1.0, 2.8], "Ta from the precursor alone": [0, 0, 0, -0.036, 0, 0.0058, 0.016], "at_300_°C_where_the_cycles_give_no_growth": {"left_on_each_nm2": {"CH2*": 7.6, "N*": 3.5, "H*": 2.4, "C2*": 0.38}, "most_limiting_step": "None was confirmed. Making 2 H* → H2(g) ten times faster both ways raises the growth a few cycles later from 0.043 to 0.066, the most of 29 tried that pile up no residue, but that gain fades. Over the last 20 of 200 more cycles the mean growth is 0.012 with that haste, and 0.043 without. No other step was followed so long."}}, "r²SCAN+rVV10": {"outcomes": {"50 °C": "no growth of TaN, with solid TaI5 favoured", "75 to 100 °C": "no growth of TaN, with solid Ta3I7 favoured", "125 to 150 °C": "no growth of TaN", "175 to 375 °C": "no growth of TaN, with solid C favoured", "400 °C": "self-limited growth, off the film's composition, with solid C favoured", "425 °C": "self-limited growth, with solid C favoured", "450 to 525 °C": "self-limited growth, with solid C favoured; a dose converts or removes nearly all of the main solid within reach, so the amounts may depend on that assumed depth", "550 to 575 °C": "self-limited growth, with solid C favoured", "600 to 650 °C": "no growth of TaN, with solid C favoured"}, "°C": [100, 150, 200, 250, 300, 350, 400], "Ta in a cycle": [0, 0, 0, 0, 0, 0.0069, 0.21], "N in a cycle": [0, 0, 0, 0, 0, 0.011, 0.32], "Ta from the precursor alone": [0, 0, 0, 0, -0.057, 0, -0.006], "still_changing_in_the_last_cycle": "200 °C", "at_375_°C_where_the_cycles_give_no_growth": {"left_on_each_nm2": {"CH2*": 5.5, "N*": 3.5, "H*": 2.7, "C2*": 1.4}, "most_limiting_step": "CH2* + CH* → CH2CH*, in the dose and purge of TaI5. Its barrier on the bare face is 1.85 eV. Made ten times faster both ways, it raises the growth a few cycles later from 0.13 to 0.21, the most of 33 tried that pile up no residue. Over the last 20 of 200 more cycles the mean growth is 0.21 with that haste, and 0.13 without."}}, "optB88-vdW": {"outcomes": {"50 to 75 °C": "no growth of TaN, with solid TaI5 favoured", "100 °C": "no growth of TaN, with solid Ta3I7 favoured", "125 °C": "no growth of TaN", "150 to 375 °C": "no growth of TaN, with solid C favoured", "400 °C": "self-limited growth, off the film's composition, with solid C favoured", "425 to 475 °C": "self-limited growth, with solid C favoured; a dose converts or removes nearly all of the main solid within reach, so the amounts may depend on that assumed depth", "500 to 650 °C": "no growth of TaN, with solid C favoured"}, "°C": [100, 150, 200, 250, 300, 350, 400], "Ta in a cycle": [0, 0, 0, 0, 0, 0.07, 0.19], "N in a cycle": [0, 0, 0, 0, 0, 0.11, 0.28], "Ta from the precursor alone": [0, 0, -0.019, -0.01, 0, -0.016, 0], "atoms a nm² in a cycle with longer doses of TaI5": {"400 °C": {"times as long": [1, 10, 100], "Ta": [0.19, 2.4, 8.2], "N": [0.28, 3.7, 13]}}, "at_375_°C_where_the_cycles_give_no_growth": {"left_on_each_nm2": {"N*": 3.6, "C2*": 3.6, "H*": 0.26}, "most_limiting_step": "2 I* → I2(g), in the dose and purge of TaI5. Its barrier on the bare face is 5.44 eV. Made ten times faster both ways, it raises the growth a few cycles later from 0.067 to 0.19, the most of 33 tried that pile up no residue. Over the last 20 of 200 more cycles the mean growth is 0.19 with that haste, and 0.067 without."}}, "RPBE": {"outcomes": {"50 to 100 °C": "no growth of TaN", "125 to 175 °C": "no growth of TaN, with solid C favoured", "200 to 250 °C": "no growth of TaN", "275 to 650 °C": "no growth of TaN, with solid C favoured"}, "°C": [100, 150, 200, 250, 300, 350, 400], "Ta in a cycle": [0, 0, 0, 0, 0.026, 0.093, 0.014], "N in a cycle": [0, 0, 0, 0, 0.027, 0.094, 0.017], "Ta from the precursor alone": [0, -0.01, 0, 0, 0, 0, -0.0052], "still_changing_in_the_last_cycle": "150, 225, 275 and 350 to 400 °C", "earlier_cycles_that_did_grow_where_the_last_doesn't,_if_ten_or_more": {"375 °C": 53, "400 °C": 46}, "at_400_°C_where_the_cycles_give_no_growth": {"left_on_each_nm2": {"N*": 3.6, "C2*": 3.6}, "most_limiting_step": "CH3NCH2* → CH3NCH2(g), in the dose and purge of (CH3)2NNH2. Its barrier on the bare face is 2.18 eV. Made ten times faster both ways, it raises the growth a few cycles later from 0.0092 to 0.026, the most of 20 tried that pile up no residue. Over the last 20 of 200 more cycles the mean growth is 0.0028 with that haste, and 9.5e-08 without."}}, "rev-vdW-DF2, if every adsorbate crowds every other": {"50 °C": "no growth of TaN, with solid TaI5 favoured", "75 to 150 °C": "no growth of TaN", "175 °C": "no growth of TaN, with solid TaC favoured", "200 to 275 °C": "no growth of TaN, with solid C favoured", "300 to 375 °C": "no growth of TaN", "400 to 500 °C": "no growth of TaN, with solid C favoured", "525 to 650 °C": "growth, off the film's composition, with solid C favoured; the deposit rises steeply with a longer dose of TaI5, to several layers"}, "rev-vdW-DF2, if a metal atom can join or leave the film with one halogen, as at a kink": {"50 to 75 °C": "no growth of TaN, with solid TaI5 favoured", "100 to 125 °C": "no growth of TaN", "150 to 300 °C": "no growth of TaN, with solid C favoured", "325 °C": "self-limited growth, with solid C favoured", "350 to 475 °C": "self-limited growth, with solid C favoured; a dose converts or removes nearly all of the main solid within reach, so the amounts may depend on that assumed depth", "500 to 650 °C": "no growth of TaN, with solid C favoured"}}, "one_simulated_cycle": {"about": "Cycle 6 of rev-vdW-DF2's simulation at 375 °C, on each nm². Only the largest amounts are given.", "doses": [{"dose": "TaI5", "gases_given_off_less_taken_up": {"TaI5(g)": -8.3, "I2(g)": 7.5, "TaI4(g)": 6.6, "H2(g)": 0.43, "C2H2(g)": 0.075, "I(g)": 0.065, "N2(g)": 0.006}, "left_after_its_purge": {"C2*": 3.5, "N*": 3.0, "H*": 0.26, "CH2*": 0.073, "I*": 0.058}, "change_in_solids": {"TaN(s)": 7.3, "Ta5N6(s)": -1.0, "Ta4N5(s)": -0.079, "Ta3N5(s)": -0.029}}, {"dose": "(CH3)2NNH2", "gases_given_off_less_taken_up": {"H2(g)": 26, "HCN(g)": 8.9, "(CH3)2NNH2(g)": -8.9, "C2H2(g)": 4.3, "N2(g)": 3.4, "CH4(g)": 0.08, "C2H4(g)": 0.043}, "left_after_its_purge": {"N*": 3.6, "C2*": 3.4, "H*": 0.61, "CH2*": 0.4}, "change_in_solids": {"TaN(s)": -7.0, "Ta5N6(s)": 1.3, "Ta4N5(s)": 0.1, "Ta3N5(s)": 0.036}}]}, "simulated_window_up_to_400_°C": {"rev-vdW-DF2": "none", "r²SCAN+rVV10": "none", "optB88-vdW": "none", "RPBE": "none", "agreement": "No functional has one.", "rev-vdW-DF2, if every adsorbate crowds every other": "none", "rev-vdW-DF2, if the steps whose tops weren't found have no barrier": "none", "rev-vdW-DF2, if a metal atom can join or leave the film with one halogen, as at a kink": "none", "self-limited growth, without the window's other conditions": {"rev-vdW-DF2": "325 to 400 °C", "r²SCAN+rVV10": "400 °C", "optB88-vdW": "400 °C", "RPBE": "none"}}}